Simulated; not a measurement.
{"formula": "C12H12Cu2O4S4", "space_group": "P2_1/c", "property": "magnetic ground state among collinear orders", "method": {"name": "r²SCAN+rVV10", "program": "dft", "known_error": "On insulators without a U in our tests, it told rightly whether a magnet has a net moment or is an antiferromagnet in 124 of 135, missed measured ordered moments by 0.4 μB on average, and gave an order to 9 of 22 that really have none. Its competing phases and elements may have used any of our builds. Put on one zero, their energies agreed within 0.13 meV per atom in nine of ten, but about one magnetic run in fifty ended in another state."}, "notes": ["r²SCAN binds monovalent Cu in oxides too weakly against divalent Cu and the metal, by about 0.1 eV for each Cu atom in our test against measurement. So it makes Cu₂O unstable against CuO and Cu, though the real one is stable.", "r²SCAN+rVV10 puts Cu's and Ag's filled d levels too high, so such a compound's gap is typically 0.6 to 1.1 eV too narrow, and can close."], "structure": {"cell": {"a": 6.718, "b": 12.681, "c": 9.897, "beta": 112.32}, "sites": [["Cu", "4e", 0.0333, 0.2007, 0.0874], ["H", "4e", 0.0138, 0.0339, 0.6215], ["H", "4e", 0.0744, 0.6053, 0.1352], ["H", "4e", 0.1944, 0.064, 0.4149], ["H", "4e", 0.2547, 0.7213, 0.7613], ["H", "4e", 0.3555, 0.6153, 0.8859], ["H", "4e", 0.4621, 0.213, 0.6265], ["C", "4e", 0.0278, 0.0436, 0.3501], ["C", "4e", 0.2132, 0.1707, 0.8481], ["C", "4e", 0.2795, 0.5199, 0.4284], ["C", "4e", 0.3602, 0.0817, 0.9282], ["C", "4e", 0.3748, 0.6987, 0.8667], ["C", "4e", 0.4197, 0.602, 0.5003], ["O", "4e", 0.127, 0.2263, 0.9153], ["O", "4e", 0.1926, 0.1824, 0.7169], ["S", "4e", -0.0041, 0.541, 0.3394], ["S", "4e", 0.3256, 0.7322, 0.5116]], "relaxed_in": "r²SCAN+rVV10", "starting_structure": "a measured one from the Crystallography Open Database"}, "values": {"magnetic_order": "none", "kind_of_order_is_decided_in_this_method": true, "net_moment_μB_per_formula_unit": 0.0}, "ground_state": {"method": "r²SCAN+rVV10", "program": "dft", "energy_above_hull_meV_per_atom": 230}, "notes_on_the_results": {"notes": ["No moments survive from a start with parallel spins."]}}